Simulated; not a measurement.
{"material": "amorphous Ga₀.₈Si₀.₂O₁.₁₆N₀.₂₉ on GaN", "family": "amorphous insulators on GaN and silicon carbide", "design": {"channel": "GaN", "host": "Ga", "guest": "Si", "share": 0.2, "nitrogen": 0.2}, "what": "one periodic stack of amorphous Ga₀.₈Si₀.₂O₁.₁₆N₀.₂₉ and GaN(0001), with two interfaces", "formula": "Ga164H18N138O70Si11", "method": "Quenched from the melt with the learned potential PET-MAD, and partly relaxed in r²SCAN with the channel's inner planes held. The barriers use this stack's line-up, HSE06 edges for the channel, and dielectric-dependent PBE0 edges for the vibrating glass. The channel is two mirrored halves, whose backs are capped with hydrogen and face each other across a gap.", "check_against_measurements": {"summary": "Barriers for holes were compared with 18 photoemission values from three groups, mostly of simple oxides on GaN. A change of insulator within one group's values was 0.63 eV off, against 1.03 eV for predicting no change, but among the metal oxides alone it was hardly better than predicting no change. Barriers for electrons failed the same check (1.6 eV off, no better than no change), and oxynitrides, the interface's own dipole and the other properties are unchecked.", "properties": {"barrier for holes": {"bar": "missed, with an error in a change of 0.63 eV, where 0.5 was allowed and predicting no change gives 1.03", "least_change_taken_as_resolved": "0.65 eV"}}, "failed": {"barrier for electrons": "an error in a change of 1.63 eV, against a bar of 0.50 and 1.60 for predicting no change"}}, "known_limit": "Against 12 measured cases on GaN and SiC, ten of this method's conduction edges were within about 0.8 eV, as often high as low. MgO's was about 3 eV too low, and that of an oxide of Al and Ti 1.5 eV too high. So a change in the barrier for electrons between insulators was no better than predicting none.", "caveats": ["By our own rule, a cell is partly crystallised if its cations' strongest Bragg peak is over half a perfect crystal's. Glassy ones have 0.15 to 0.4 of it, and some lie between.", "The hybrid's gaps of these glasses can miss those of real films by about 2 eV either way. Silica's is 9.9 eV against a measured 8.9 (Afanas'ev and Stesmans, 2000), and MgO's barriers on GaN are 2.3 eV for holes and 0.1 for electrons, against a measured 1.2 and 2.8 (Supardan and colleagues, 2019)."], "against_photoemission": "This very pair wasn't compared. In the check's Ga₂O₃ on GaN, the insulator's conduction edge over the channel's valence edge is 0.38 eV below one group's measured value, and the barrier for holes is within 0.1 eV of one group's measured value. Nitrogen moves the valence edge, and this design may miss by another amount.", "quench_ps": 13.8, "partly_crystallised": false, "strongest_bragg_peak_of_the_cations": 0.209, "barriers_ev": {"electrons": 1.064, "holes": 0.131}, "r2scan_gap_at_one_k_point_ev": 0.975, "largest_force_left_ev_angstrom": 0.078, "structure_from_learned_potential": {"lattice_angstrom": [[9.567, 5.524, 0.0], [-9.567, 5.524, 0.0], [0.0, 0.0, 48.152]], "sites_fractional": [["Ga", 0.9987, 0.4953, 0.581], ["Ga", 0.1564, 0.8298, 0.5806], ["Ga", 0.0057, 0.0038, 0.578], ["Ga", 0.172, 0.3371, 0.5805], ["Ga", 0.3306, 0.6696, 0.5835], ["Ga", 0.3374, 0.1695, 0.5811], ["Ga", 0.4997, 0.4997, 0.5796], ["Ga", 0.6662, 0.8345, 0.5808], ["Ga", 0.4965, 0.0001, 0.5827], ["Ga", 0.6735, 0.3337, 0.5891], ["Ga", 0.8298, 0.667, 0.5836], ["Ga", 0.8389, 0.1593, 0.584], ["N", 0.1651, 0.6657, 0.569], ["N", 0.3281, 0.9974, 0.5695], ["N", 0.1744, 0.1721, 0.5671], ["N", 0.335, 0.5073, 0.5688], ["N", 0.4974, 0.8344, 0.5699], ["N", 0.5086, 0.3346, 0.5699], ["N", 0.6658, 0.6676, 0.5687], ["N", 0.8333, 0.9966, 0.568], ["N", 0.6696, 0.1655, 0.5719], ["N", 0.832, 0.5005, 0.5709], ["N", 0.9925, 0.8301, 0.5675], ["N", 0.9998, 0.3286, 0.5688], ["Ga", 0.1667, 0.6661, 0.5285], ["Ga", 0.3327, 0.9997, 0.5286], ["Ga", 0.1685, 0.1679, 0.5274], ["Ga", 0.3334, 0.5015, 0.5283], ["Ga", 0.4991, 0.8333, 0.5288], ["Ga", 0.5025, 0.3333, 0.5291], ["Ga", 0.6675, 0.6672, 0.5283], ["Ga", 0.8328, 0.0002, 0.5279], ["Ga", 0.6677, 0.1678, 0.5303], ["Ga", 0.8319, 0.4995, 0.5297], ["Ga", 0.9984, 0.8319, 0.5277], ["Ga", 0.9994, 0.3321, 0.5285], ["N", 0.0, 0.5, 0.5155], ["N", 0.1667, 0.8333, 0.5155], ["N", 0.0, 0.0, 0.5155], ["N", 0.1667, 0.3333, 0.5155], ["N", 0.3333, 0.6667, 0.5155], ["N", 0.3333, 0.1667, 0.5155], ["N", 0.5, 0.5, 0.5155], ["N", 0.6667, 0.8333, 0.5155], ["N", 0.5, 0.0, 0.5155], ["N", 0.6667, 0.3333, 0.5155], ["N", 0.8333, 0.6667, 0.5155], ["N", 0.8333, 0.1667, 0.5155], ["Ga", 0.0, 0.5, 0.4748], ["Ga", 0.1667, 0.8333, 0.4748], ["Ga", 0.0, 0.0, 0.4748], ["Ga", 0.1667, 0.3333, 0.4748], ["Ga", 0.3333, 0.6667, 0.4748], ["Ga", 0.3333, 0.1667, 0.4748], ["Ga", 0.5, 0.5, 0.4748], ["Ga", 0.6667, 0.8333, 0.4748], ["Ga", 0.5, 0.0, 0.4748], ["Ga", 0.6667, 0.3333, 0.4748], ["Ga", 0.8333, 0.6667, 0.4748], ["Ga", 0.8333, 0.1667, 0.4748], ["N", 0.1667, 0.6667, 0.4615], ["N", 0.3333, 1.0, 0.4615], ["N", 0.1667, 0.1667, 0.4615], ["N", 0.3333, 0.5, 0.4615], ["N", 0.5, 0.8333, 0.4615], ["N", 0.5, 0.3333, 0.4615], ["N", 0.6667, 0.6667, 0.4615], ["N", 0.8333, 1.0, 0.4615], ["N", 0.6667, 0.1667, 0.4615], ["N", 0.8333, 0.5, 0.4615], ["N", 0.0, 0.8333, 0.4615], ["N", 1.0, 0.3333, 0.4615], ["Ga", 0.1667, 0.6667, 0.4209], ["Ga", 0.3333, 1.0, 0.4209], ["Ga", 0.1667, 0.1667, 0.4209], ["Ga", 0.3333, 0.5, 0.4209], ["Ga", 0.5, 0.8333, 0.4209], ["Ga", 0.5, 0.3333, 0.4209], ["Ga", 0.6667, 0.6667, 0.4209], ["Ga", 0.8333, 1.0, 0.4209], ["Ga", 0.6667, 0.1667, 0.4209], ["Ga", 0.8333, 0.5, 0.4209], ["Ga", 0.0, 0.8333, 0.4209], ["Ga", 1.0, 0.3333, 0.4209], ["N", 0.0, 0.5, 0.4076], ["N", 0.1667, 0.8333, 0.4076], ["N", 0.0, 0.0, 0.4076], ["N", 0.1667, 0.3333, 0.4076], ["N", 0.3333, 0.6667, 0.4076], ["N", 0.3333, 0.1667, 0.4076], ["N", 0.5, 0.5, 0.4076], ["N", 0.6667, 0.8333, 0.4076], ["N", 0.5, 0.0, 0.4076], ["N", 0.6667, 0.3333, 0.4076], ["N", 0.8333, 0.6667, 0.4076], ["N", 0.8333, 0.1667, 0.4076], ["Ga", 0.0, 0.5, 0.3669], ["Ga", 0.1667, 0.8333, 0.3669], ["Ga", 0.0, 0.0, 0.3669], ["Ga", 0.1667, 0.3333, 0.3669], ["Ga", 0.3333, 0.6667, 0.3669], ["Ga", 0.3333, 0.1667, 0.3669], ["Ga", 0.5, 0.5, 0.3669], ["Ga", 0.6667, 0.8333, 0.3669], ["Ga", 0.5, 0.0, 0.3669], ["Ga", 0.6667, 0.3333, 0.3669], ["Ga", 0.8333, 0.6667, 0.3669], ["Ga", 0.8333, 0.1667, 0.3669], ["N", 0.1667, 0.6667, 0.3536], ["N", 0.3333, 1.0, 0.3536], ["N", 0.1667, 0.1667, 0.3536], ["N", 0.3333, 0.5, 0.3536], ["N", 0.5, 0.8333, 0.3536], ["N", 0.5, 0.3333, 0.3536], ["N", 0.6667, 0.6667, 0.3536], ["N", 0.8333, 1.0, 0.3536], ["N", 0.6667, 0.1667, 0.3536], ["N", 0.8333, 0.5, 0.3536], ["N", 0.0, 0.8333, 0.3536], ["N", 1.0, 0.3333, 0.3536], ["H", 0.3333, 1.0, 0.3325], ["H", 0.1667, 0.1667, 0.3325], ["H", 0.3333, 0.5, 0.3325], ["H", 0.5, 0.8333, 0.3325], ["H", 0.6667, 0.6667, 0.3325], ["H", 0.6667, 0.1667, 0.3325], ["H", 0.8333, 0.5, 0.3325], ["H", 0.0, 0.8333, 0.3325], ["H", 1.0, 0.3333, 0.3325], ["Ga", 0.0083, 0.5013, 0.001], ["Ga", 0.1687, 0.832, 0.0031], ["Ga", 0.0041, 0.9916, 0.9984], ["Ga", 0.1692, 0.3346, 0.9994], ["Ga", 0.3362, 0.6656, 0.004], ["Ga", 0.3345, 0.1667, 0.0002], ["Ga", 0.4985, 0.5007, 0.9997], ["Ga", 0.6727, 0.8385, 0.9984], ["Ga", 0.4947, 0.9967, 0.9998], ["Ga", 0.6574, 0.322, 0.9986], ["Ga", 0.8273, 0.6562, 0.9993], ["Ga", 0.8349, 0.1729, 0.0007], ["N", 0.1692, 0.6659, 0.0153], ["N", 0.3341, 0.9997, 0.0148], ["N", 0.1631, 0.1637, 0.0117], ["N", 0.3334, 0.4974, 0.0147], ["N", 0.5052, 0.8353, 0.0129], ["N", 0.5006, 0.3341, 0.0137], ["N", 0.6681, 0.6704, 0.0129], ["N", 0.8414, 0.0045, 0.0111], ["N", 0.6631, 0.1611, 0.0134], ["N", 0.8323, 0.4904, 0.0118], ["N", 0.9951, 0.8255, 0.0135], ["N", 0.0026, 0.3338, 0.0137], ["Ga", 0.1665, 0.6663, 0.0552], ["Ga", 0.3343, 0.0006, 0.0546], ["Ga", 0.166, 0.1661, 0.0532], ["Ga", 0.3337, 0.4988, 0.0545], ["Ga", 0.5019, 0.8347, 0.054], ["Ga", 0.5004, 0.3336, 0.0538], ["Ga", 0.6668, 0.6673, 0.0534], ["Ga", 0.8348, 0.0004, 0.0531], ["Ga", 0.6659, 0.1663, 0.0539], ["Ga", 0.8329, 0.4985, 0.0533], ["Ga", 0.9986, 0.8323, 0.054], ["Ga", 0.0007, 0.3336, 0.0541], ["N", 0.0, 0.5, 0.0672], ["N", 0.1667, 0.8333, 0.0672], ["N", 0.0, 0.0, 0.0672], ["N", 0.1667, 0.3333, 0.0672], ["N", 0.3333, 0.6667, 0.0672], ["N", 0.3333, 0.1667, 0.0672], ["N", 0.5, 0.5, 0.0672], ["N", 0.6667, 0.8333, 0.0672], ["N", 0.5, 0.0, 0.0672], ["N", 0.6667, 0.3333, 0.0672], ["N", 0.8333, 0.6667, 0.0672], ["N", 0.8333, 0.1667, 0.0672], ["Ga", 0.0, 0.5, 0.1079], ["Ga", 0.1667, 0.8333, 0.1079], ["Ga", 0.0, 0.0, 0.1079], ["Ga", 0.1667, 0.3333, 0.1079], ["Ga", 0.3333, 0.6667, 0.1079], ["Ga", 0.3333, 0.1667, 0.1079], ["Ga", 0.5, 0.5, 0.1079], ["Ga", 0.6667, 0.8333, 0.1079], ["Ga", 0.5, 0.0, 0.1079], ["Ga", 0.6667, 0.3333, 0.1079], ["Ga", 0.8333, 0.6667, 0.1079], ["Ga", 0.8333, 0.1667, 0.1079], ["N", 0.1667, 0.6667, 0.1212], ["N", 0.3333, 1.0, 0.1212], ["N", 0.1667, 0.1667, 0.1212], ["N", 0.3333, 0.5, 0.1212], ["N", 0.5, 0.8333, 0.1212], ["N", 0.5, 0.3333, 0.1212], ["N", 0.6667, 0.6667, 0.1212], ["N", 0.8333, 1.0, 0.1212], ["N", 0.6667, 0.1667, 0.1212], ["N", 0.8333, 0.5, 0.1212], ["N", 0.0, 0.8333, 0.1212], ["N", 1.0, 0.3333, 0.1212], ["Ga", 0.1667, 0.6667, 0.1618], ["Ga", 0.3333, 1.0, 0.1618], ["Ga", 0.1667, 0.1667, 0.1618], ["Ga", 0.3333, 0.5, 0.1618], ["Ga", 0.5, 0.8333, 0.1618], ["Ga", 0.5, 0.3333, 0.1618], ["Ga", 0.6667, 0.6667, 0.1618], ["Ga", 0.8333, 1.0, 0.1618], ["Ga", 0.6667, 0.1667, 0.1618], ["Ga", 0.8333, 0.5, 0.1618], ["Ga", 0.0, 0.8333, 0.1618], ["Ga", 1.0, 0.3333, 0.1618], ["N", 0.0, 0.5, 0.1751], ["N", 0.1667, 0.8333, 0.1751], ["N", 0.0, 0.0, 0.1751], ["N", 0.1667, 0.3333, 0.1751], ["N", 0.3333, 0.6667, 0.1751], ["N", 0.3333, 0.1667, 0.1751], ["N", 0.5, 0.5, 0.1751], ["N", 0.6667, 0.8333, 0.1751], ["N", 0.5, 0.0, 0.1751], ["N", 0.6667, 0.3333, 0.1751], ["N", 0.8333, 0.6667, 0.1751], ["N", 0.8333, 0.1667, 0.1751], ["Ga", 0.0, 0.5, 0.2157], ["Ga", 0.1667, 0.8333, 0.2157], ["Ga", 0.0, 0.0, 0.2157], ["Ga", 0.1667, 0.3333, 0.2157], ["Ga", 0.3333, 0.6667, 0.2157], ["Ga", 0.3333, 0.1667, 0.2157], ["Ga", 0.5, 0.5, 0.2157], ["Ga", 0.6667, 0.8333, 0.2157], ["Ga", 0.5, 0.0, 0.2157], ["Ga", 0.6667, 0.3333, 0.2157], ["Ga", 0.8333, 0.6667, 0.2157], ["Ga", 0.8333, 0.1667, 0.2157], ["N", 0.1667, 0.6667, 0.229], ["N", 0.3333, 1.0, 0.229], ["N", 0.1667, 0.1667, 0.229], ["N", 0.3333, 0.5, 0.229], ["N", 0.5, 0.8333, 0.229], ["N", 0.5, 0.3333, 0.229], ["N", 0.6667, 0.6667, 0.229], ["N", 0.8333, 1.0, 0.229], ["N", 0.6667, 0.1667, 0.229], ["N", 0.8333, 0.5, 0.229], ["N", 0.0, 0.8333, 0.229], ["N", 1.0, 0.3333, 0.229], ["H", 0.3333, 1.0, 0.2502], ["H", 0.1667, 0.1667, 0.2502], ["H", 0.3333, 0.5, 0.2502], ["H", 0.5, 0.8333, 0.2502], ["H", 0.6667, 0.6667, 0.2502], ["H", 0.6667, 0.1667, 0.2502], ["H", 0.8333, 0.5, 0.2502], ["H", 0.0, 0.8333, 0.2502], ["H", 1.0, 0.3333, 0.2502], ["O", 0.0974, 0.6226, 0.7823], ["Ga", 0.1248, 0.017, 0.7812], ["O", 0.1936, 0.2285, 0.8911], ["O", 0.6779, 0.1257, 0.9209], ["Ga", 0.7751, 0.0467, 0.9376], ["O", 0.1674, 0.8206, 0.9657], ["Ga", 0.9313, 0.5748, 0.942], ["N", 0.2622, 0.5105, 0.7678], ["N", 0.9938, 0.3332, 0.8776], ["Ga", 0.3631, 0.3418, 0.6376], ["O", 0.4451, 0.3478, 0.8553], ["Ga", 0.0557, 0.3415, 0.8419], ["O", 0.6958, 0.1284, 0.7116], ["O", 0.7793, 0.3935, 0.6899], ["O", 0.3946, 0.196, 0.6199], ["N", 0.7181, 0.3374, 0.6276], ["Ga", 0.5283, 0.9876, 0.6951], ["O", 0.5714, 0.5667, 0.7122], ["O", 0.238, 0.5421, 0.9175], ["Ga", 0.1698, 0.4973, 0.7313], ["N", 0.8414, 0.4127, 0.9214], ["Ga", 0.8783, 0.4057, 0.8833], ["O", 0.2725, 0.2567, 0.8126], ["Si", 0.6995, 0.4395, 0.7736], ["O", 0.9898, 0.3116, 0.73], ["Ga", 0.1376, 0.6525, 0.8474], ["Ga", 0.9208, 0.2018, 0.7634], ["Ga", 0.9269, 0.5707, 0.697], ["O", 0.5143, 0.6833, 0.6624], ["Ga", 0.5619, 0.3276, 0.884], ["N", 0.7205, 0.0498, 0.7643], ["O", 0.4761, 0.9764, 0.9605], ["Ga", 0.0261, 0.2101, 0.8966], ["Ga", 0.2284, 0.0903, 0.6803], ["O", 0.4758, 0.7825, 0.9114], ["Ga", 0.6853, 0.8915, 0.7423], ["O", 0.242, 0.985, 0.651], ["O", 0.051, 0.0192, 0.6149], ["O", 0.061, 0.5354, 0.9613], ["O", 0.4483, 0.5949, 0.8775], ["O", 0.0221, 0.7425, 0.9223], ["Ga", 0.4918, 0.8225, 0.9475], ["Ga", 0.6347, 0.3342, 0.6616], ["N", 0.7047, 0.3392, 0.8612], ["O", 0.9887, 0.1605, 0.8342], ["O", 0.0838, 0.7764, 0.6166], ["O", 0.8492, 0.6805, 0.7003], ["O", 0.8065, 0.6977, 0.6226], ["Ga", 0.6159, 0.131, 0.7468], ["N", 0.1538, 0.5152, 0.8261], ["O", 0.3106, 0.4995, 0.706], ["Ga", 0.6339, 0.6333, 0.8886], ["Ga", 0.9839, 0.8548, 0.6356], ["Ga", 0.9395, 0.874, 0.6984], ["O", 0.6993, 0.3028, 0.7607], ["Si", 0.9454, 0.0379, 0.8125], ["Si", 0.6614, 0.9775, 0.7989], ["O", 0.2058, 0.3278, 0.6177], ["Si", 0.1262, 0.9281, 0.8418], ["Ga", 0.4985, 0.5371, 0.8417], ["Ga", 0.6297, 0.6638, 0.6363], ["O", 0.1334, 0.8849, 0.7592], ["Ga", 0.8738, 0.3159, 0.637], ["N", 0.917, 0.9395, 0.6628], ["Ga", 0.2464, 0.1028, 0.8934], ["O", 0.3416, 0.2114, 0.7088], ["O", 0.4507, 0.98, 0.6212], ["N", 0.8014, 0.6233, 0.9597], ["O", 0.9881, 0.3437, 0.7876], ["Ga", 0.804, 0.7894, 0.9441], ["O", 0.4968, 0.5025, 0.9623], ["O", 0.5102, 0.839, 0.7951], ["O", 0.3153, 0.1384, 0.9636], ["N", 0.686, 0.6253, 0.8519], ["O", 0.2062, 0.2238, 0.662], ["O", 0.6089, 0.716, 0.7584], ["O", 0.4404, 0.0281, 0.7297], ["Ga", 0.9444, 0.7377, 0.8872], ["O", 0.3375, 0.6645, 0.9647], ["O", 0.5443, 0.84, 0.7156], ["O", 0.4704, 0.1902, 0.8155], ["O", 0.8259, 0.8653, 0.7279], ["O", 0.8288, 0.2098, 0.9624], ["O", 0.2697, 0.081, 0.8524], ["O", 0.023, 0.4801, 0.6189], ["Ga", 0.4637, 0.8174, 0.6462], ["O", 0.9946, 0.923, 0.9576], ["Ga", 0.1891, 0.7895, 0.6952], ["O", 0.7983, 0.7602, 0.9057], ["O", 0.9926, 0.0918, 0.7791], ["O", 0.6229, 0.9692, 0.6625], ["Ga", 0.4519, 0.662, 0.7811], ["O", 0.6488, 0.8321, 0.62], ["O", 0.6742, 0.1042, 0.817], ["O", 0.5017, 0.3968, 0.6664], ["N", 0.95, 0.5957, 0.8651], ["N", 0.0408, 0.9562, 0.8159], ["O", 0.4986, 0.5047, 0.6181], ["O", 0.4402, 0.1773, 0.9045], ["Ga", 0.4388, 0.1187, 0.9424], ["Si", 0.3998, 0.0713, 0.6395], ["Ga", 0.7792, 0.5285, 0.8432], ["O", 0.3611, 0.8369, 0.6786], ["O", 0.0599, 0.6703, 0.6675], ["Ga", 0.0579, 0.1706, 0.6365], ["O", 0.2737, 0.1621, 0.763], ["O", 0.5439, 0.4201, 0.768], ["O", 0.9194, 0.0645, 0.9185], ["O", 0.1745, 0.3788, 0.9625], ["Ga", 0.2777, 0.0443, 0.7351], ["N", 0.8794, 0.1505, 0.6231], ["O", 0.1739, 0.8204, 0.833], ["Ga", 0.6485, 0.2453, 0.8263], ["O", 0.9569, 0.3052, 0.6693], ["O", 0.736, 0.4327, 0.8076], ["N", 0.1424, 0.9356, 0.7043], ["Si", 0.1102, 0.8836, 0.9431], ["Si", 0.365, 0.22, 0.8328], ["Si", 0.2017, 0.5241, 0.9501], ["N", 0.6226, 0.2907, 0.9582], ["Ga", 0.4202, 0.3961, 0.7025], ["Ga", 0.4835, 0.6667, 0.7008], ["Ga", 0.1293, 0.6538, 0.6343], ["Ga", 0.7793, 0.9821, 0.6462], ["Si", 0.3523, 0.6534, 0.8944], ["O", 0.4441, 0.5324, 0.8067], ["O", 0.0523, 0.9089, 0.8722], ["O", 0.5992, 0.4731, 0.9084], ["Si", 0.7463, 0.2666, 0.94], ["O", 0.2706, 0.6983, 0.8741], ["O", 0.4999, 0.1395, 0.667], ["N", 0.6849, 0.8656, 0.9572], ["Si", 0.1254, 0.4991, 0.7911], ["N", 0.092, 0.6271, 0.7214], ["O", 0.2255, 0.9827, 0.9213], ["O", 0.3114, 0.6947, 0.6231], ["Ga", 0.8612, 0.2776, 0.7008], ["Ga", 0.7287, 0.6605, 0.7364], ["Ga", 0.6195, 0.4605, 0.947], ["O", 0.7764, 0.938, 0.8106], ["Ga", 0.3659, 0.3584, 0.7814], ["Ga", 0.024, 0.6839, 0.7564], ["N", 0.8223, 0.5922, 0.7579]]}, "structure_after_r2scan": {"lattice_angstrom": [[9.567, 5.524, 0.0], [-9.567, 5.524, 0.0], [0.0, 0.0, 48.152]], "sites_fractional": [["Ga", 0.9997, 0.497, 0.5816], ["Ga", 0.1572, 0.8311, 0.5811], ["Ga", 0.0067, 0.0049, 0.5784], ["Ga", 0.1722, 0.3378, 0.5811], ["Ga", 0.3313, 0.6711, 0.584], ["Ga", 0.3378, 0.1707, 0.5817], ["Ga", 0.5003, 0.5009, 0.5803], ["Ga", 0.6669, 0.8358, 0.5813], ["Ga", 0.4967, 0.0014, 0.5834], ["Ga", 0.6742, 0.3348, 0.5897], ["Ga", 0.8307, 0.6689, 0.5841], ["Ga", 0.8397, 0.1607, 0.5846], ["N", 0.166, 0.6671, 0.5692], ["N", 0.3288, 0.9988, 0.5697], ["N", 0.1752, 0.1733, 0.5673], ["N", 0.3355, 0.5084, 0.5691], ["N", 0.4981, 0.8358, 0.5701], ["N", 0.5087, 0.3358, 0.5701], ["N", 0.6665, 0.6688, 0.569], ["N", 0.8343, 0.9979, 0.5683], ["N", 0.6701, 0.1664, 0.5721], ["N", 0.833, 0.5021, 0.5712], ["N", 0.9935, 0.8311, 0.5677], ["N", 0.0006, 0.3303, 0.569], ["Ga", 0.1668, 0.6664, 0.5288], ["Ga", 0.3327, 0.9999, 0.5288], ["Ga", 0.1687, 0.1681, 0.5277], ["Ga", 0.3334, 0.5016, 0.5286], ["Ga", 0.4991, 0.8336, 0.5291], ["Ga", 0.5026, 0.3336, 0.5294], ["Ga", 0.6676, 0.6673, 0.5286], ["Ga", 0.833, 0.0003, 0.5282], ["Ga", 0.6677, 0.1678, 0.5305], ["Ga", 0.832, 0.4998, 0.53], ["Ga", 0.9983, 0.8319, 0.528], ["Ga", 0.9996, 0.3323, 0.5288], ["N", 0.0, 0.5, 0.5155], ["N", 0.1667, 0.8333, 0.5155], ["N", 0.0, 0.0, 0.5155], ["N", 0.1667, 0.3333, 0.5155], ["N", 0.3333, 0.6667, 0.5155], ["N", 0.3333, 0.1667, 0.5155], ["N", 0.5, 0.5, 0.5155], ["N", 0.6667, 0.8333, 0.5155], ["N", 0.5, 0.0, 0.5155], ["N", 0.6667, 0.3333, 0.5155], ["N", 0.8333, 0.6667, 0.5155], ["N", 0.8333, 0.1667, 0.5155], ["Ga", 0.0, 0.5, 0.4748], ["Ga", 0.1667, 0.8333, 0.4748], ["Ga", 0.0, 0.0, 0.4748], ["Ga", 0.1667, 0.3333, 0.4748], ["Ga", 0.3333, 0.6667, 0.4748], ["Ga", 0.3333, 0.1667, 0.4748], ["Ga", 0.5, 0.5, 0.4748], ["Ga", 0.6667, 0.8333, 0.4748], ["Ga", 0.5, 0.0, 0.4748], ["Ga", 0.6667, 0.3333, 0.4748], ["Ga", 0.8333, 0.6667, 0.4748], ["Ga", 0.8333, 0.1667, 0.4748], ["N", 0.1667, 0.6667, 0.4615], ["N", 0.3333, 1.0, 0.4615], ["N", 0.1667, 0.1667, 0.4615], ["N", 0.3333, 0.5, 0.4615], ["N", 0.5, 0.8333, 0.4615], ["N", 0.5, 0.3333, 0.4615], ["N", 0.6667, 0.6667, 0.4615], ["N", 0.8333, 1.0, 0.4615], ["N", 0.6667, 0.1667, 0.4615], ["N", 0.8333, 0.5, 0.4615], ["N", 0.0, 0.8333, 0.4615], ["N", 1.0, 0.3333, 0.4615], ["Ga", 0.1667, 0.6667, 0.4209], ["Ga", 0.3333, 1.0, 0.4209], ["Ga", 0.1667, 0.1667, 0.4209], ["Ga", 0.3333, 0.5, 0.4209], ["Ga", 0.5, 0.8333, 0.4209], ["Ga", 0.5, 0.3333, 0.4209], ["Ga", 0.6667, 0.6667, 0.4209], ["Ga", 0.8333, 1.0, 0.4209], ["Ga", 0.6667, 0.1667, 0.4209], ["Ga", 0.8333, 0.5, 0.4209], ["Ga", 0.0, 0.8333, 0.4209], ["Ga", 1.0, 0.3333, 0.4209], ["N", 0.0, 0.5, 0.4076], ["N", 0.1667, 0.8333, 0.4076], ["N", 0.0, 0.0, 0.4076], ["N", 0.1667, 0.3333, 0.4076], ["N", 0.3333, 0.6667, 0.4076], ["N", 0.3333, 0.1667, 0.4076], ["N", 0.5, 0.5, 0.4076], ["N", 0.6667, 0.8333, 0.4076], ["N", 0.5, 0.0, 0.4076], ["N", 0.6667, 0.3333, 0.4076], ["N", 0.8333, 0.6667, 0.4076], ["N", 0.8333, 0.1667, 0.4076], ["Ga", 0.0, 0.5, 0.3669], ["Ga", 0.1667, 0.8333, 0.3669], ["Ga", 0.0, 0.0, 0.3669], ["Ga", 0.1667, 0.3333, 0.3669], ["Ga", 0.3333, 0.6667, 0.3669], ["Ga", 0.3333, 0.1667, 0.3669], ["Ga", 0.5, 0.5, 0.3669], ["Ga", 0.6667, 0.8333, 0.3669], ["Ga", 0.5, 0.0, 0.3669], ["Ga", 0.6667, 0.3333, 0.3669], ["Ga", 0.8333, 0.6667, 0.3669], ["Ga", 0.8333, 0.1667, 0.3669], ["N", 0.1667, 0.6667, 0.3536], ["N", 0.3333, 1.0, 0.3536], ["N", 0.1667, 0.1667, 0.3536], ["N", 0.3333, 0.5, 0.3536], ["N", 0.5, 0.8333, 0.3536], ["N", 0.5, 0.3333, 0.3536], ["N", 0.6667, 0.6667, 0.3536], ["N", 0.8333, 1.0, 0.3536], ["N", 0.6667, 0.1667, 0.3536], ["N", 0.8333, 0.5, 0.3536], ["N", 0.0, 0.8333, 0.3536], ["N", 1.0, 0.3333, 0.3536], ["H", 0.3333, 1.0, 0.3325], ["H", 0.1667, 0.1667, 0.3325], ["H", 0.3333, 0.5, 0.3325], ["H", 0.5, 0.8333, 0.3325], ["H", 0.6667, 0.6667, 0.3325], ["H", 0.6667, 0.1667, 0.3325], ["H", 0.8333, 0.5, 0.3325], ["H", 0.0, 0.8333, 0.3325], ["H", 1.0, 0.3333, 0.3325], ["Ga", 0.0065, 0.502, 0.0006], ["Ga", 0.167, 0.8326, 0.0029], ["Ga", 0.0025, 0.9923, 0.9979], ["Ga", 0.1678, 0.3352, 0.9994], ["Ga", 0.334, 0.6653, 0.0039], ["Ga", 0.333, 0.1669, 0.0003], ["Ga", 0.4971, 0.5009, 0.9999], ["Ga", 0.6707, 0.8389, 0.9982], ["Ga", 0.4928, 0.9968, 0.9999], ["Ga", 0.6557, 0.3228, 0.9985], ["Ga", 0.8256, 0.657, 0.999], ["Ga", 0.8332, 0.1733, 0.0001], ["N", 0.1676, 0.6661, 0.0152], ["N", 0.3325, 0.9996, 0.0149], ["N", 0.1619, 0.1643, 0.0118], ["N", 0.3321, 0.4979, 0.0148], ["N", 0.5031, 0.835, 0.013], ["N", 0.4993, 0.3342, 0.0138], ["N", 0.6669, 0.6712, 0.0129], ["N", 0.8398, 0.0054, 0.011], ["N", 0.6619, 0.1615, 0.0132], ["N", 0.8314, 0.4914, 0.0117], ["N", 0.9938, 0.8265, 0.0135], ["N", 0.0006, 0.3342, 0.0135], ["Ga", 0.1663, 0.6664, 0.055], ["Ga", 0.334, 0.0005, 0.0545], ["Ga", 0.1656, 0.1662, 0.0531], ["Ga", 0.3335, 0.4988, 0.0545], ["Ga", 0.5015, 0.8346, 0.0539], ["Ga", 0.5002, 0.3336, 0.0538], ["Ga", 0.6667, 0.6675, 0.0533], ["Ga", 0.8348, 0.0008, 0.0529], ["Ga", 0.6657, 0.1663, 0.0537], ["Ga", 0.8327, 0.4986, 0.0531], ["Ga", 0.9983, 0.8324, 0.0538], ["Ga", 0.0004, 0.3336, 0.0539], ["N", 0.0, 0.5, 0.0672], ["N", 0.1667, 0.8333, 0.0672], ["N", 0.0, 0.0, 0.0672], ["N", 0.1667, 0.3333, 0.0672], ["N", 0.3333, 0.6667, 0.0672], ["N", 0.3333, 0.1667, 0.0672], ["N", 0.5, 0.5, 0.0672], ["N", 0.6667, 0.8333, 0.0672], ["N", 0.5, 0.0, 0.0672], ["N", 0.6667, 0.3333, 0.0672], ["N", 0.8333, 0.6667, 0.0672], ["N", 0.8333, 0.1667, 0.0672], ["Ga", 0.0, 0.5, 0.1079], ["Ga", 0.1667, 0.8333, 0.1079], ["Ga", 0.0, 0.0, 0.1079], ["Ga", 0.1667, 0.3333, 0.1079], ["Ga", 0.3333, 0.6667, 0.1079], ["Ga", 0.3333, 0.1667, 0.1079], ["Ga", 0.5, 0.5, 0.1079], ["Ga", 0.6667, 0.8333, 0.1079], ["Ga", 0.5, 0.0, 0.1079], ["Ga", 0.6667, 0.3333, 0.1079], ["Ga", 0.8333, 0.6667, 0.1079], ["Ga", 0.8333, 0.1667, 0.1079], ["N", 0.1667, 0.6667, 0.1212], ["N", 0.3333, 1.0, 0.1212], ["N", 0.1667, 0.1667, 0.1212], ["N", 0.3333, 0.5, 0.1212], ["N", 0.5, 0.8333, 0.1212], ["N", 0.5, 0.3333, 0.1212], ["N", 0.6667, 0.6667, 0.1212], ["N", 0.8333, 1.0, 0.1212], ["N", 0.6667, 0.1667, 0.1212], ["N", 0.8333, 0.5, 0.1212], ["N", 0.0, 0.8333, 0.1212], ["N", 1.0, 0.3333, 0.1212], ["Ga", 0.1667, 0.6667, 0.1618], ["Ga", 0.3333, 1.0, 0.1618], ["Ga", 0.1667, 0.1667, 0.1618], ["Ga", 0.3333, 0.5, 0.1618], ["Ga", 0.5, 0.8333, 0.1618], ["Ga", 0.5, 0.3333, 0.1618], ["Ga", 0.6667, 0.6667, 0.1618], ["Ga", 0.8333, 1.0, 0.1618], ["Ga", 0.6667, 0.1667, 0.1618], ["Ga", 0.8333, 0.5, 0.1618], ["Ga", 0.0, 0.8333, 0.1618], ["Ga", 1.0, 0.3333, 0.1618], ["N", 0.0, 0.5, 0.1751], ["N", 0.1667, 0.8333, 0.1751], ["N", 0.0, 0.0, 0.1751], ["N", 0.1667, 0.3333, 0.1751], ["N", 0.3333, 0.6667, 0.1751], ["N", 0.3333, 0.1667, 0.1751], ["N", 0.5, 0.5, 0.1751], ["N", 0.6667, 0.8333, 0.1751], ["N", 0.5, 0.0, 0.1751], ["N", 0.6667, 0.3333, 0.1751], ["N", 0.8333, 0.6667, 0.1751], ["N", 0.8333, 0.1667, 0.1751], ["Ga", 0.0, 0.5, 0.2157], ["Ga", 0.1667, 0.8333, 0.2157], ["Ga", 0.0, 0.0, 0.2157], ["Ga", 0.1667, 0.3333, 0.2157], ["Ga", 0.3333, 0.6667, 0.2157], ["Ga", 0.3333, 0.1667, 0.2157], ["Ga", 0.5, 0.5, 0.2157], ["Ga", 0.6667, 0.8333, 0.2157], ["Ga", 0.5, 0.0, 0.2157], ["Ga", 0.6667, 0.3333, 0.2157], ["Ga", 0.8333, 0.6667, 0.2157], ["Ga", 0.8333, 0.1667, 0.2157], ["N", 0.1667, 0.6667, 0.229], ["N", 0.3333, 1.0, 0.229], ["N", 0.1667, 0.1667, 0.229], ["N", 0.3333, 0.5, 0.229], ["N", 0.5, 0.8333, 0.229], ["N", 0.5, 0.3333, 0.229], ["N", 0.6667, 0.6667, 0.229], ["N", 0.8333, 1.0, 0.229], ["N", 0.6667, 0.1667, 0.229], ["N", 0.8333, 0.5, 0.229], ["N", 0.0, 0.8333, 0.229], ["N", 1.0, 0.3333, 0.229], ["H", 0.3333, 1.0, 0.2502], ["H", 0.1667, 0.1667, 0.2502], ["H", 0.3333, 0.5, 0.2502], ["H", 0.5, 0.8333, 0.2502], ["H", 0.6667, 0.6667, 0.2502], ["H", 0.6667, 0.1667, 0.2502], ["H", 0.8333, 0.5, 0.2502], ["H", 0.0, 0.8333, 0.2502], ["H", 1.0, 0.3333, 0.2502], ["O", 0.053, 0.61, 0.7863], ["Ga", 0.1154, 0.0142, 0.782], ["O", 0.1781, 0.2217, 0.891], ["O", 0.6662, 0.1246, 0.9209], ["Ga", 0.7652, 0.0439, 0.9364], ["O", 0.1586, 0.817, 0.9658], ["Ga", 0.9249, 0.574, 0.9414], ["N", 0.2506, 0.5452, 0.7679], ["N", 0.9837, 0.335, 0.8755], ["Ga", 0.3632, 0.3439, 0.6383], ["O", 0.4277, 0.3515, 0.8577], ["Ga", 0.0495, 0.3468, 0.8397], ["O", 0.6977, 0.1315, 0.7119], ["O", 0.7807, 0.3984, 0.6903], ["O", 0.3951, 0.1982, 0.6203], ["N", 0.7192, 0.339, 0.6282], ["Ga", 0.5305, 0.99, 0.6958], ["O", 0.5703, 0.5696, 0.7119], ["O", 0.235, 0.5428, 0.9174], ["Ga", 0.169, 0.51, 0.7322], ["N", 0.834, 0.412, 0.9209], ["Ga", 0.8685, 0.4062, 0.8823], ["O", 0.2551, 0.2561, 0.814], ["Si", 0.7114, 0.4422, 0.7721], ["O", 0.9879, 0.3203, 0.732], ["Ga", 0.1316, 0.6554, 0.8482], ["Ga", 0.9182, 0.2095, 0.7654], ["Ga", 0.9254, 0.5775, 0.6976], ["O", 0.5132, 0.6856, 0.663], ["Ga", 0.5522, 0.3316, 0.8841], ["N", 0.7179, 0.0502, 0.7655], ["O", 0.4703, 0.9742, 0.9609], ["Ga", 0.0076, 0.2015, 0.8926], ["Ga", 0.2323, 0.0962, 0.6817], ["O", 0.4728, 0.7828, 0.9115], ["Ga", 0.6842, 0.8925, 0.7436], ["O", 0.244, 0.9895, 0.6521], ["O", 0.0526, 0.0201, 0.6151], ["O", 0.0551, 0.5337, 0.961], ["O", 0.4399, 0.6009, 0.8762], ["O", 0.014, 0.7423, 0.9221], ["Ga", 0.4865, 0.8214, 0.9475], ["Ga", 0.6359, 0.3378, 0.6623], ["N", 0.6914, 0.3409, 0.8607], ["O", 0.9893, 0.162, 0.8364], ["O", 0.086, 0.7797, 0.6171], ["O", 0.8467, 0.6866, 0.6988], ["O", 0.8074, 0.7015, 0.6231], ["Ga", 0.6198, 0.1341, 0.747], ["N", 0.1598, 0.5271, 0.8269], ["O", 0.3095, 0.5044, 0.7074], ["Ga", 0.6243, 0.6355, 0.8877], ["Ga", 0.9849, 0.8574, 0.6363], ["Ga", 0.9403, 0.8799, 0.6991], ["O", 0.7211, 0.3086, 0.7602], ["Si", 0.9413, 0.0417, 0.8138], ["Si", 0.651, 0.9761, 0.7995], ["O", 0.2055, 0.3262, 0.618], ["Si", 0.1196, 0.9286, 0.8426], ["Ga", 0.488, 0.5386, 0.8406], ["Ga", 0.6298, 0.6665, 0.637], ["O", 0.1292, 0.886, 0.7598], ["Ga", 0.8747, 0.3169, 0.6378], ["N", 0.9204, 0.9477, 0.6631], ["Ga", 0.2369, 0.1014, 0.8945], ["O", 0.3394, 0.2156, 0.7107], ["O", 0.4515, 0.9841, 0.6216], ["N", 0.7965, 0.6235, 0.9596], ["O", 0.9928, 0.3445, 0.7915], ["Ga", 0.7977, 0.7889, 0.9436], ["O", 0.4929, 0.5022, 0.9627], ["O", 0.507, 0.8307, 0.7957], ["O", 0.3114, 0.1362, 0.964], ["N", 0.6746, 0.6241, 0.8513], ["O", 0.2073, 0.2265, 0.6629], ["O", 0.6037, 0.7136, 0.7583], ["O", 0.443, 0.0333, 0.7304], ["Ga", 0.935, 0.7372, 0.8869], ["O", 0.3323, 0.6637, 0.9647], ["O", 0.5463, 0.8446, 0.7161], ["O", 0.4616, 0.2222, 0.8147], ["O", 0.8259, 0.869, 0.7285], ["O", 0.8227, 0.2073, 0.9618], ["O", 0.2664, 0.0803, 0.8534], ["O", 0.0235, 0.4819, 0.6195], ["Ga", 0.462, 0.8185, 0.6473], ["O", 0.9895, 0.9235, 0.9574], ["Ga", 0.1883, 0.7942, 0.6955], ["O", 0.7892, 0.7589, 0.9054], ["O", 0.9884, 0.0936, 0.7802], ["O", 0.6223, 0.9717, 0.6627], ["Ga", 0.4412, 0.6528, 0.7804], ["O", 0.6505, 0.8345, 0.6203], ["O", 0.6412, 0.0979, 0.8156], ["O", 0.4999, 0.397, 0.6672], ["N", 0.9402, 0.5966, 0.8648], ["N", 0.0323, 0.9546, 0.8168], ["O", 0.4995, 0.5074, 0.6187], ["O", 0.4325, 0.1822, 0.9053], ["Ga", 0.4349, 0.1188, 0.9422], ["Si", 0.4009, 0.0749, 0.6402], ["Ga", 0.7714, 0.5312, 0.8425], ["O", 0.3615, 0.8402, 0.6792], ["O", 0.0605, 0.6744, 0.6678], ["Ga", 0.0576, 0.1688, 0.6375], ["O", 0.2781, 0.1548, 0.7657], ["O", 0.5517, 0.4081, 0.765], ["O", 0.9038, 0.0596, 0.9159], ["O", 0.1715, 0.3798, 0.9628], ["Ga", 0.2774, 0.0429, 0.7362], ["N", 0.881, 0.1528, 0.6235], ["O", 0.1715, 0.8247, 0.8338], ["Ga", 0.6372, 0.2504, 0.8257], ["O", 0.9538, 0.3037, 0.6703], ["O", 0.735, 0.4338, 0.8067], ["N", 0.1427, 0.9402, 0.7051], ["Si", 0.1034, 0.8812, 0.943], ["Si", 0.3458, 0.225, 0.8355], ["Si", 0.197, 0.5233, 0.9498], ["N", 0.6183, 0.2915, 0.9584], ["Ga", 0.4175, 0.3994, 0.7034], ["Ga", 0.4823, 0.6702, 0.7017], ["Ga", 0.1293, 0.6558, 0.635], ["Ga", 0.7788, 0.9854, 0.6465], ["Si", 0.3457, 0.657, 0.8942], ["O", 0.4465, 0.5183, 0.8039], ["O", 0.0466, 0.9106, 0.8731], ["O", 0.5925, 0.4774, 0.9085], ["Si", 0.7401, 0.2665, 0.9397], ["O", 0.2592, 0.7062, 0.8763], ["O", 0.5016, 0.1437, 0.6675], ["N", 0.6795, 0.8655, 0.9572], ["Si", 0.1198, 0.5126, 0.7922], ["N", 0.0896, 0.6346, 0.7218], ["O", 0.2216, 0.9808, 0.9217], ["O", 0.3119, 0.698, 0.6234], ["Ga", 0.863, 0.2844, 0.7022], ["Ga", 0.7252, 0.6632, 0.7361], ["Ga", 0.6151, 0.4616, 0.9467], ["O", 0.7714, 0.9492, 0.813], ["Ga", 0.3954, 0.326, 0.7861], ["Ga", 0.0218, 0.6884, 0.7567], ["N", 0.8221, 0.5969, 0.7565]]}, "definitions": "The barrier for holes is the channel's valence edge less the insulator's, and that for electrons is the insulator's conduction edge less the channel's. By our own rule, the glass's valence edge passes over one filled level for every 20 anions, which in oxides usually puts it 0.2 to 0.7 eV under the highest, and with nitrogen can put it further. Its conduction edge passes over up to as many empty levels that are spread over fewer than ten atoms.", "run_times": ["r²SCAN and HSE06 on the channel's crystal (4 atoms): 11 s on 16 vCPUs (Intel Xeon).", "melt, quench and vibrations of the glass with PET-MAD, 6 runs (125 atoms): 1,916 to 2,799 s each on 4 vCPUs (AMD EPYC).", "r²SCAN relaxation of the glass in the DFT code, 6 runs (125 atoms): 270 to 774 s each on 16 vCPUs (AMD EPYC, Intel Xeon).", "levels of the glass in the DFT code, once with HSE06 and twice with dielectric-dependent PBE0, 6 runs (125 atoms): 382 to 780 s each on 16 vCPUs (AMD EPYC).", "melt and quench of the insulator on the channel with PET-MAD, 10 runs (311 atoms): 1,179 to 1,653 s each on 16 vCPUs (AMD EPYC).", "r²SCAN relaxation of the stack in the DFT code, 10 runs (401 atoms): 376 to 906 s each on 16 vCPUs (AMD EPYC, Intel Xeon)."]}